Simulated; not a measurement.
{"formula": "Cs2NaGeSb2", "space_group": "Ibam", "property": "electric field gradients and quadrupole couplings", "method": {"name": "r²SCAN+rVV10", "program": "dft", "known_error": "In our tests on 74 crystals, 83 quadrupole couplings of various elements lay typically 10% from the measured ones, and within 25% four times in five, though small ones can be far off."}, "notes": ["The gradients are for atoms at rest. Vzz is the tensor's principal value of largest size. A coupling is the size of eQVzz/h, for the isotope's tabulated quadrupole moment Q (Stone, IAEA, INDC(NDS)-0833, 2021).", "Spin–orbit coupling is left out, which can move the gradients at and beside Sb. In our tests it moved some heavy elements' by next to nothing, and Bi's in Bi₂Se₃ by over half."], "caution": "Some of these results are doubtful; see the notes after them.", "structure": {"cell": {"a": 7.376, "b": 16.755, "c": 7.213}, "sites": [["Cs", "8j", 0.232, 0.1712, 0], ["Na", "4a", 0, 0, 0.25], ["Ge", "4b", 0.5, 0, 0.25], ["Sb", "8j", 0.2118, 0.4103, 0]], "relaxed_in": "r²SCAN+rVV10", "starting_structure": "a calculated one from the Alexandria database"}, "values": {"sites": {"Cs": {"Vzz_1e21_V_per_m2": -3.32, "asymmetry": 0.47, "isotope": "133Cs", "quadrupole_coupling_size_MHz": 0.276, "highest_NQR_line_MHz": 0.058}, "Na": {"Vzz_1e21_V_per_m2": 0.85, "asymmetry": 0.07, "isotope": "23Na", "quadrupole_coupling_size_MHz": 2.13, "highest_NQR_line_MHz": 1.06}, "Ge": {"Vzz_1e21_V_per_m2": -0.92, "asymmetry": 0.67, "isotope": "73Ge", "quadrupole_coupling_size_MHz": 4.35, "highest_NQR_line_MHz": 0.698}, "Sb": {"Vzz_1e21_V_per_m2": -28.0, "asymmetry": 0.49, "Vzz_axis": "at 90° to its shortest bond (to Ge)", "isotope": "121Sb", "quadrupole_coupling_size_MHz": 368, "highest_NQR_line_MHz": 106}}}, "ground_state": {"method": "r²SCAN+rVV10", "program": "dft", "energy_above_hull_meV_per_atom": 36, "magnetic_order": "none"}, "notes_on_the_results": {"notes": ["By Löwdin's projections, Sb's p orbital along the axis of Vzz holds 1.51 electrons, and the two across it 1.12 each on average. These counts move charge from anions to cations, so they compare only between sites with like neighbours, and to about 0.03 electron. In our tests such counts followed large changes of a gradient, but not always those of about 10%.", "At Cs, Na and Ge, a coarser mesh of k-points may change the gradient by up to a quarter, or by 0.04 × 10²¹ V/m² where it is small."]}, "run_times": {"this_property": ["r²SCAN+rVV10 single point with electric field gradients, 2 runs (12 atoms): 17 s (200 k-points) and 24 s (480 k-points) on 16 vCPUs (Intel Xeon).", "r²SCAN+rVV10 single point (12 atoms, 200 k-points): 30 s on 16 vCPUs (Intel Xeon).", "Together these used 19 vCPU-minutes."]}}